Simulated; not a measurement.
{"formula": "SrZn2O3", "space_group": "Immm", "property": "dielectric response", "method": {"name": "r²SCAN perturbation theory, at 0 K", "program": "dft", "known_error": "In our tests against measurements, in r²SCAN, electronic permittivities of main-group and closed-shell compounds were typically 4% too high (65 crystals), and static ones from 20 to 40 were 16% off (20, mostly measured at room temperature)."}, "notes": ["The indices and the reflectance, at normal incidence, hold well below the gap and above the vibrations, and the polarisability is by Clausius and Mossotti's relation. A single permittivity is a mean over directions, and the single index and the reflectance follow from the mean electronic permittivity. The principal indices are listed lowest first, and the birefringence is their spread.", "Tensors have x along a and y in the plane of a and b, and a Born tensor is that of the atom at its site's listed position, with a row for each direction of the field. An element's sites are numbered in the structure's order.", "The listed frequencies are harmonic, at Γ and transverse, with each degenerate set given once. Stability away from Γ wasn't calculated.", "The remaining notes are on the crystal's structure and ground state.", "The gap of an oxide of Zn, Cd, In or tetravalent Sn in r²SCAN is often half the real one."], "structure": {"cell": {"a": 3.322, "b": 4.261, "c": 10.433}, "sites": [["Sr", "2a", 0, 0, 0], ["Zn", "4i", 0, 0, 0.3119], ["O", "2c", 0.5, 0.5, 0], ["O", "4j", 0.5, 0, 0.1986]], "relaxed_in": "r²SCAN", "starting_structure": "a calculated one from the Open Quantum Materials Database"}, "values": {"static_permittivity": 21.4, "electronic_permittivity": 4.14, "ionic_permittivity": 17.3, "refractive_index": 2.04, "principal_refractive_indices": [2.01, 2.046, 2.051], "birefringence": 0.041, "reflectance_below_the_gap": 0.116, "electronic_polarisability_Å3_per_formula_unit": 9.02, "static_permittivity_tensor": [[20.3, 0, 0], [0, 30.8, 0], [0, 0, 13.1]], "electronic_permittivity_tensor": [[4.04, 0, 0], [0, 4.19, 0], [0, 0, 4.21]], "born_charges_e": [{"site": "Sr", "mean": 2.6, "tensor": [[2.67, 0, 0], [0, 2.46, 0], [0, 0, 2.66]]}, {"site": "Zn", "mean": 2.15, "tensor": [[1.95, 0, 0], [0, 2.37, 0], [0, 0, 2.12]]}, {"site": "O1", "mean": -2.24, "tensor": [[-1.78, 0, 0], [0, -2.19, 0], [0, 0, -2.75]]}, {"site": "O2", "mean": -2.33, "tensor": [[-2.4, 0, 0], [0, -2.51, 0], [0, 0, -2.07]]}], "infrared_active_frequencies_cm-1": [96, 124, 124, 171, 188, 316, 325, 348, 585], "permittivity_that_each_adds": [0.02, 2.41, 3.48, 1.32, 6.07, 1.93, 0.41, 1.5, 0.15], "other_optical_frequencies_cm-1": [156, 184, 252, 383, 420, 473], "highest_polar_longitudinal_frequency_cm-1": 647}, "ground_state": {"method": "r²SCAN", "program": "dft", "energy_above_hull_meV_per_atom": 33, "magnetic_order": "none"}, "notes_on_the_results": {"notes": ["Of the 17.3 that the ions add to the mean permittivity, 6.07 comes from the vibration at 188 cm⁻¹ (kinetic energy 71% O and 28% Zn), 3.48 from that at 124 cm⁻¹ (77% O and 22% Sr) and 2.41 from that at 124 cm⁻¹ (67% Sr, 20% Zn and 14% O). The polar vibrations' mean frequency, weighted by what each adds and taken over inverse squares, is 165 cm⁻¹.", "The lowest optical vibration's kinetic energy is 45% Sr, 32% Zn and 23% O, and the highest one's 97% O.", "The structure's symmetry forbids piezoelectricity."]}, "run_times": {"this_property": ["r²SCAN DFPT Γ-point phonons, permittivity and Born charges with their ground state (6 atoms, 200 k-points, further k-points of its own for the field's response): 13 s on 16 vCPUs (AMD EPYC)."]}}